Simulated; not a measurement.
{"formula": "Ir2FeAl", "space_group": "P4/mmm", "property": "altermagnetism and spin splitting", "method": {"name": "r²SCAN", "program": "dft", "known_error": "Its classing of a given order agreed with a second analysis for all 137 antiferromagnets in our tests, so it is as sure as the calculated order and structure."}, "notes": ["In the calculated order, spins are opposed in all of the Fe–Fe pairs at 2.96 Å and in none at 4.26 Å. The real crystal's pattern can be another.", "The values leave out spin–orbit coupling.", "The remaining notes are on the crystal's structure and ground state.", "r²SCAN can give a metal moments that are too large, or that the real one lacks, and can choose the wrong order."], "values": {"is_altermagnet": false, "largest_spin_moment_within_a_sphere_μB": 3.35}, "structure": {"cell": {"a": 4.261, "c": 2.958}, "sites": [["Ir", "2e", 0, 0.5, 0.5], ["Fe", "1a", 0, 0, 0], ["Al", "1c", 0.5, 0.5, 0]], "relaxed_in": "r²SCAN", "starting_structure": "a calculated one from the Alexandria database"}, "ground_state": {"method": "r²SCAN", "program": "dft", "energy_above_hull_meV_per_atom": 0, "magnetic_order": "antiferromagnetic"}, "notes_on_the_results": {"notes": ["It isn't an altermagnet, since a translation takes one spin's atoms to the other's, which makes the two spins' bands the same at every k-point. None of the orders that were searched is one.", "The remaining notes are on the crystal's structure and ground state.", "Spin–orbit coupling takes the ground state's density of states at the Fermi level from 0.36 to 0.20 per eV per atom."]}}